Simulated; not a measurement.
{"formula": "CaGeN2", "space_group": "I-42d", "property": "large polarons", "method": {"name": "r²SCAN, by Fröhlich's model and Feynman's solution of it, from the band masses, the Born charges and the vibrations at Γ", "program": "dft", "known_error": "In our tests on six simple semiconductors and halides, the electrons' coupling lay within 20% of the value that follows from measurements in five (listed by Devreese, arXiv:cond-mat/0004497) and was half of it in CuCl (whose measured phonon we took from memory), and holes, edges of d or f bands and compounds of Pb, Bi or Po weren't tested."}, "notes": ["Masses are in electron masses, at the polar phonons' energy from each band edge, and α is the Fröhlich coupling. The model leaves out short-range forces, which can trap a carrier whatever its α.", "The remaining notes are on the crystal's structure and ground state.", "A real form can lie above another if it is made at high pressure or temperature. DFT can also misrank two forms, as r²SCAN puts rutile above anatase, and hcp Co above bcc.", "The gap in r²SCAN is typically 20 to 30% too narrow, by our tests."], "caution": "The crystal's structure or ground state is in some doubt; see the notes after the results.", "structure": {"cell": {"a": 5.419, "c": 7.157}, "sites": [["Ca", "4a", 0, 0, 0], ["Ge", "4b", 0, 0, 0.5], ["N", "8d", 0.3295, 0.25, 0.125]], "relaxed_in": "r²SCAN", "starting_structure": "a calculated one from the Materials Project"}, "values": {"electron_frohlich_coupling": 1.05, "electron_polaron_binding_meV": 68, "electron_polaron_mass_m_e": 0.39, "hole_frohlich_coupling": 1.83, "hole_polaron_binding_meV": 124, "hole_polaron_mass_m_e": 1.5, "mean_longitudinal_polar_phonon_meV": 64}, "ground_state": {"method": "r²SCAN", "program": "dft", "energy_above_hull_meV_per_atom": 7, "magnetic_order": "none"}, "notes_on_the_results": {"notes": ["ε∞ is 5.19 and ε₀ is 14.7, and 1/ε∞ − 1/ε₀, as a mean over directions, is 0.123. The longitudinal polar modes that screen most lie between 24 and 102 meV. One mean stands for them only roughly.", "Electrons, at Γ: the conductivity mass is 0.32, and α uses ⟨√m⟩² = 0.32. Summed over the polar modes, α is 1.05, and with a mean phonon of 64 meV the length √(ħ/2mω) is 13.5 Å. The polaron is bound by 68.3 meV, and its mass is 0.39.", "Holes, at Γ: the conductivity mass is 0.89, and α uses ⟨√m⟩² = 1.1. Summed over the polar modes, α is 1.83, and with a mean phonon of 66 meV the length √(ħ/2mω) is 7.3 Å. The polaron is bound by 124 meV, and its mass is 1.5. With the band's anisotropy, the coupling is taken to add to the polaron's mass as α = 2.54 would in a round band. By direction and band, the masses run from about 0.39 to 2.0 or more, so one mass stands for them only roughly.", "The remaining notes are on the crystal's structure and ground state.", "The crystal lies 7 meV per atom above another structure of this formula, one from our own calculations in space group Pca2_1."]}, "run_times": {"this_property": ["r²SCAN DFPT Γ-point phonons, permittivity and Born charges with their ground state (8 atoms, 5×5×5 k-mesh, 5×5×5 k-mesh for the density and further k-points of its own for the field's response): 15 s on 16 vCPUs (AMD EPYC).", "r²SCAN single point with band energies (8 atoms, 5×5×5 k-mesh, bands at 49 k-points): 11 s on 4 vCPUs (AMD EPYC).", "Together these used 4.7 vCPU-minutes."]}}